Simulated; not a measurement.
{"formula": "SrMgGa3", "space_group": "I-4m2", "property": "electric field gradients and quadrupole couplings", "method": {"name": "r²SCAN", "program": "dft", "known_error": "In our tests on 74 crystals, 83 quadrupole couplings of various elements lay typically 10% from the measured ones, and within 25% four times in five, though small ones can be far off."}, "notes": ["The gradients are for atoms at rest. Vzz is the tensor's principal value of largest size. A coupling is the size of eQVzz/h, for the isotope's tabulated quadrupole moment Q (Stone, IAEA, INDC(NDS)-0833, 2021). A site's number counts its element's sites in the structure's order."], "caution": "Some of these results are doubtful; see the notes after them.", "values": {"sites": {"Sr": {"Vzz_1e21_V_per_m2": 3.1, "asymmetry": 0.0, "isotope": "87Sr", "quadrupole_coupling_size_MHz": 22.9, "highest_NQR_line_MHz": 3.81}, "Mg": {"Vzz_1e21_V_per_m2": -1.41, "asymmetry": 0.0, "isotope": "25Mg", "quadrupole_coupling_size_MHz": 6.77, "highest_NQR_line_MHz": 2.03}, "Ga1": {"Vzz_1e21_V_per_m2": -2.04, "asymmetry": 0.0, "Vzz_axis": "along c", "isotope": "69Ga", "quadrupole_coupling_size_MHz": 8.44, "highest_NQR_line_MHz": 4.22}, "Ga2": {"Vzz_1e21_V_per_m2": 3.41, "asymmetry": 0.81, "Vzz_axis": "at right angles to c", "isotope": "69Ga", "quadrupole_coupling_size_MHz": 14.1, "highest_NQR_line_MHz": 7.78}}}, "structure": {"cell": {"a": 4.38, "c": 11.451}, "sites": [["Sr", "2a", 0, 0, 0], ["Mg", "2c", 0, 0.5, 0.25], ["Ga", "2d", 0, 0.5, 0.75], ["Ga", "4e", 0, 0, 0.3892]], "relaxed_in": "r²SCAN", "starting_structure": "a calculated one from the Open Quantum Materials Database"}, "ground_state": {"method": "r²SCAN", "program": "dft", "energy_above_hull_meV_per_atom": 0, "magnetic_order": "none"}, "notes_on_the_results": {"notes": ["By Löwdin's projections, Ga1's p orbital along the axis of Vzz holds 0.77 electrons, and the two across it 0.78 each on average; Ga2's p orbital along the axis of Vzz holds 0.74 electrons, and the two across it 0.90 each on average. These counts move charge from anions to cations, so they compare only between sites with like neighbours, and to about 0.03 electron. In our tests an imbalance of under 0.2 electron followed the gradient poorly.", "At Sr and Mg, a coarser mesh of k-points may change the gradient by up to a quarter, or by 0.04 × 10²¹ V/m² where it is small.", "Where the asymmetry is near 1, Vzz's sign and axis say little."]}, "run_times": {"this_property": ["r²SCAN single point with electric field gradients (5 atoms, 4,000 k-points): 14 s on 16 vCPUs (AMD EPYC).", "r²SCAN single point with electric field gradients (5 atoms, 1,728 k-points): 24 s on 4 vCPUs (AMD EPYC).", "r²SCAN single point (5 atoms, 864 k-points): 17 s on 4 vCPUs (AMD EPYC).", "Together these used 6.5 vCPU-minutes."]}}